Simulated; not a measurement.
{"formula": "TlIrCl6", "space_group": "R-3m", "property": "Mössbauer parameters", "of": {"nucleus": "193Ir"}, "method": {"name": "r²SCAN+rVV10", "program": "dft", "known_error": "These runs use's own PAW data, which differ from the ground state's."}, "notes": ["Spin–orbit coupling is left out, which can move the gradients at and beside Tl and Ir. In our tests it moved some heavy elements' by next to nothing, and Bi's in Bi₂Se₃ by over half."], "caution": "The crystal's structure or ground state is in some doubt; see the notes after the results.", "structure": {"cell": {"a": 11.065, "c": 6.778}, "sites": [["Tl", "3a", 0, 0, 0], ["Ir", "3b", 0, 0, 0.5], ["Cl", "18h", 0.096, 0.904, 0.7113]], "relaxed_in": "r²SCAN+rVV10", "starting_structure": "a calculated one, made by putting other elements into a structure from the Materials Project or the Crystallography Open Database and relaxing it with the learned potential PET-OMat"}, "values": {"sites": {"Ir": {"isomer_shift_mm_per_s": -1.57, "quadrupole_splitting_mm_per_s": 2.42, "Vzz_1e21_V_per_m2": 15.7, "asymmetry": 0, "Vzz_axis": "along c"}}}, "ground_state": {"method": "r²SCAN+rVV10", "program": "dft", "energy_above_hull_meV_per_atom": 113, "magnetic_order": "none"}, "notes_on_the_results": {"notes": ["The parameters are for atoms at rest. Velocities are for the γ ray of 73 keV. The splitting has the sign of eQVzz, for the ground level's tabulated quadrupole moment Q of +751 mb (Stone, IAEA, INDC(NDS)-0833, 2021).", "By Löwdin's projections in the DFT code, Ir's d orbitals hold 7.60 electrons, and dxy + dx²−y² − (dxz + dyz)/2 − dz² is +0.22, with z along the axis of Vzz. These counts move charge from anions to cations, so they compare only between sites with like neighbours, and to about 0.03 electron. A positive imbalance makes Vzz more positive, but uneven p orbitals, which aren't counted, often outweigh it.", "The isomer shift is against Ir metal, from the density at the nucleus by a straight line that is fitted to the measured shifts of 7 sites. So few sites make the known error itself unsure, and five of them are complex ions, which we calculated in salts of our own choice.", "The remaining notes are on the crystal's structure and ground state.", "The crystal lies 113 meV per atom above another structure of this formula, one built by analogy with a form of InIrCl₆, in space group C2.", "In our tests on compounds of Rh, Ir, Pd, Pt or Au with oxygen or a halogen, so narrow a gap in r²SCAN+rVV10 was typically 45 to 65% narrower than HSE06's, which may itself be too wide."]}, "run_times": {"this_property": ["r²SCAN+rVV10 single point with electric field gradients (8 atoms, 6×6×6 k-mesh): 27 s on 4 vCPUs (Intel Xeon).", "r²SCAN+rVV10 single point (8 atoms, 6×6×6 k-mesh): 22 s on 4 vCPUs (Intel Xeon).", "Together these used 3.3 vCPU-minutes."]}}